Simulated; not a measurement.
{"formula": "B2S2O9", "space_group": "C2", "property": "a calculation that gave no result", "of": {"calculation": "a search for hops corrected by DFT", "settings": {"ion": "B", "by": "vacancy", "directions": 1}}, "method": {"name": "a search for hops corrected by DFT, for the crystal as relaxed in r²SCAN+rVV10", "program": "UPET 0.3.1, and the DFT code"}, "notes": ["The remaining notes are on the crystal's structure and ground state.", "The gap in r²SCAN+rVV10 is typically 20 to 30% too narrow, by our tests."], "structure": {"cell": {"a": 7.769, "b": 4.151, "c": 8.459, "beta": 95.16}, "sites": [["B", "4c", 0.0019, 0, 0.8536], ["S", "4c", 0.1679, 0.4986, 0.7291], ["O", "2a", 0, 0.8552, 0], ["O", "4c", 0.0361, 0.7659, 0.7253], ["O", "4c", 0.1321, 0.2671, 0.8615], ["O", "4c", 0.166, 0.1614, 0.208], ["O", "4c", 0.1685, 0.3501, 0.5798]], "relaxed_in": "r²SCAN+rVV10", "starting_structure": "a calculated one from the Materials Project"}, "ground_state": {"method": "r²SCAN+rVV10", "program": "dft", "energy_above_hull_meV_per_atom": 0, "magnetic_order": "none"}, "notes_on_the_results": {"notes": ["No barrier is given for B by vacancies, since DFT didn't settle the vacancy in 10 steps from the learned potential's structure. The search ran in the learned potential PET-OMat, in a supercell of 52 atoms that repeats every 8.3 Å, with the crystal's lattice held. The vacancy is made by removing B³⁺, against a uniform background charge. B has covalent bonds here, so a real vacancy may take a lower charge. As the potential relaxes it in this supercell, without DFT, the vacancy can rest in several forms. The lowest turned up only along one of the paths, and is split, with one B between two empty sites that lie 2.48 Å apart (that B has 4 O at 1.47 to 1.51 Å). Another, which is 0.75 eV higher, is on a single site. In r²SCAN+rVV10, the plain vacancy is the lowest, and the form that turned up along a path is 0.15 eV higher. As DFT relaxed the form that turned up along a path, an atom moved 1.1 Å, so its energy may be another form's. Energies are counted from the vacancy's lowest form, and the potential's values, in the same supercell, are in brackets. Those values and all of the potential's other figures below come from structures that the potential relaxed and DFT didn't. The potential's figures are counted from its own lowest form, which it puts 0.75 eV below the one that is lowest in r²SCAN+rVV10. The hop calculated in r²SCAN+rVV10 is one of 4.15 Å along b, with its saddle at 4.68 eV (3.62). DFT's steps broke off before they had settled the form that is 0.15 eV higher and the saddle at 4.68 eV, so each of those energies is only the last step's, and is no result. The potential's own energies, on structures that it relaxed and DFT didn't, give 3.62 eV in this supercell. Taken as they stand, DFT's give a path along b at 4.68 eV. That figure comes from a run that broke down, so it is no result. Within one search, any second potential only recalculates the energies, with no atom moved, and its figures aren't given here."]}, "run_times": {"this_calculation": ["The learned potential PET-MAD, relaxations and nudged elastic bands for a vacancy's hops, then single points of the smaller cell in PET-OMat (51 atoms, at least 5 paths, minima and saddles relaxed again with 311 atoms): 4.1 h on 16 vCPUs (AMD EPYC).", "The learned potential PET-OMat, relaxations and nudged elastic bands for a vacancy's hops, then single points of the smaller cell in PET-MAD (51 atoms, at least 7 paths, minima and saddles relaxed again with 311 atoms): 2.6 h on 16 vCPUs (AMD EPYC).", "The learned potential PET-OMat, finite-difference Hessian to precondition DFT's steps, 3 runs (51 atoms): 26 to 27 s each on 4 vCPUs (Intel Xeon), summing to 79 s.", "r²SCAN+rVV10 single point, 29 runs (51 atoms, 1 k-point, charged cell): 9 to 12 s each on 4 vCPUs (AMD EPYC), summing to 5.2 min.", "Together these used 109 vCPU-hours."]}}